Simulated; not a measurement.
{"formula": "RbKNa2I4", "space_group": "P2/m", "property": "relaxed structure and formation energy", "method": {"name": "r²SCAN+rVV10", "program": "our DFT code"}, "notes": ["A learned potential took the relaxation's first steps, and DFT finished it. No distortion of lower symmetry was looked for, except any that an order of spins or orbitals brings, so the crystal may be unstable against one.", "The values with spin–orbit coupling rest on a further run, with no atom moved. All the others leave it out. In our tests on six compounds, our DFT code and VASP differed by 0.01 eV per atom on average in the coupling's effect on the formation energy.", "The hull is built from a list of measured and predicted phases of these elements, in the same method. Most of those were relaxed by a learned potential and then loosely by DFT, which in a few left the potential's cell as it was.", "A label such as Na1 counts that element's sites, in the structure's order.", "The formation energy is relative to bcc Rb, bcc K, bcc Na and solid I₂.", "Our list of phases has no other structure of this formula, so none was compared.", "The gap of a halide in r²SCAN+rVV10 is typically 25 to 35% too narrow, by our tests.", "With spin–orbit coupling a gap in r²SCAN+rVV10 is usually too narrow, so it needn't be nearer the real one than the gap without."], "structure": {"cell": {"a": 8.238, "b": 4.749, "c": 8.414, "beta": 109}, "sites": [["Rb", "1a", 0, 0, 0], ["K", "1e", 0.5, 0.5, 0], ["Na", "1f", 0, 0.5, 0.5], ["Na", "1g", 0.5, 0, 0.5], ["I", "2m", 0.2459, 0, 0.7221], ["I", "2n", 0.2659, 0.5, 0.282]], "relaxed_in": "r²SCAN+rVV10", "before_relaxation": {"source": "a calculated one from the Alexandria database", "space_group": "P2/m", "cell": {"a": 8.419, "b": 4.851, "c": 8.584, "beta": 109.04}, "sites": [["Rb", "1a", 0, 0, 0], ["K", "1e", 0.5, 0.5, 0], ["Na", "1f", 0, 0.5, 0.5], ["Na", "1g", 0.5, 0, 0.5], ["I", "2m", 0.2455, 0, 0.7221], ["I", "2n", 0.2657, 0.5, 0.2814]]}}, "values": {"formation_energy_eV_per_atom": -1.571, "energy_above_hull_meV_per_atom": 16, "cohesive_energy_eV_per_atom": 2.8, "band_gap_eV": 4.37, "gap_is_direct": true, "least_direct_gap_eV": 4.37, "density_g_per_cm3": 3.62, "volume_Å3_per_atom": 38.9, "magnetic_order": "none", "formation_energy_with_spin_orbit_eV_per_atom": -1.557, "band_gap_with_spin_orbit_eV": 4.05, "least_direct_gap_with_spin_orbit_eV": 4.05, "dimensions_of_bonding": 3, "is_polar": false, "nearest_neighbours_Å": {"Na–I": 3.23, "K–I": 3.51, "Rb–I": 3.56}, "neighbours": {"Rb": "6 I at 3.56 Å [RbI₆ octahedron, angles 84 to 96°]", "K": "6 I at 3.51 Å [KI₆ octahedron, angles 84 to 96°]", "Na1": "6 I at 3.28 Å [NaI₆ octahedron, angles 85 to 95°]", "Na2": "6 I at 3.23 Å [NaI₆ octahedron, angles 85 to 95°]", "I1": "3 Na (1 at 3.23 and 2 at 3.28 Å), 2 K at 3.51 Å and 1 Rb at 3.56 Å", "I2": "3 Na (2 at 3.23 and 1 at 3.28 Å), 1 K at 3.51 Å and 2 Rb at 3.56 Å"}, "lowest_mixture_of_other_formulas": [{"formula": "NaI", "space_group": "Fm-3m", "share_of_atoms": 0.5, "formation_energy_eV_per_atom": -1.472, "structure_is_from": "the Materials Project"}, {"formula": "KI", "space_group": "Fm-3m", "share_of_atoms": 0.25, "formation_energy_eV_per_atom": -1.693, "structure_is_from": "the Materials Project"}, {"formula": "RbI", "space_group": "Fm-3m", "share_of_atoms": 0.25, "formation_energy_eV_per_atom": -1.71, "structure_is_from": "the Materials Project"}], "energy_above_that_mixture_meV_per_atom": 16}, "notes_on_the_results": {"notes": ["Through its 6 I, each Na shares edges with 6 Na. That count leaves out Rb and K.", "No moments survive from a start with parallel spins.", "The band gap is direct, at Γ."], "on_the_method": {"known_error": "On compounds with a large volume per atom in our tests, it missed measured formation enthalpies by 0.06 eV per atom and volumes by 1.7% on average. Its competing phases and elements may have used any of our builds. Put on one zero, their energies agreed within 0.13 meV per atom in nine of ten, but about one magnetic run in fifty ended in another state."}}, "run_times": {"relaxation_and_ground_state": ["The learned potential PET-MAD, first guess at the structure, which DFT may not use (8 atoms): 11 s on 4 vCPUs (AMD EPYC).", "Our DFT code, r²SCAN+rVV10 single point, 2 runs (8 atoms): 13 s (24 k-points) and 26 s (32 k-points, spin-polarised) on 4 vCPUs (Intel Xeon).", "Our DFT code, r²SCAN+rVV10 relaxation (8 atoms, 32 k-points, 5 steps): 27 s on 4 vCPUs (Intel Xeon).", "Our DFT code, r²SCAN+rVV10 relaxation (8 atoms, 120 k-points, 2 steps): 9 s on 16 vCPUs (Intel Xeon).", "Our DFT code, r²SCAN+rVV10 single point with band energies (8 atoms, 32 k-points, bands at 88 k-points): 23 s on 16 vCPUs (Intel Xeon).", "Our DFT code, r²SCAN+rVV10 single point with band energies (8 atoms, 32 k-points, bands at 5 k-points): 13 s on 4 vCPUs (Intel Xeon).", "Our DFT code, r²SCAN+rVV10+SOC single point with band energies, 2 runs (8 atoms, 24 k-points): 10 s (bands at 11 k-points) and 19 s (with a search for the band edges over many further k-points) on 16 vCPUs (Intel Xeon).", "Together these used 22 vCPU-minutes."]}}